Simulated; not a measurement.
{"formula": "Rb2MnCl2F2", "space_group": "I4/mmm", "property": "magnetic ground state among collinear orders", "method": {"name": "r²SCAN+U (U = 1.7 eV on Mn)", "program": "dft", "known_error": "On oxides and halides with a U in our tests, it told rightly whether a magnet has a net moment or is an antiferromagnet in 158 of 184, missed measured ordered moments by 0.3 μB on average, and gave an order to 10 of 11 that really have none. Its competing phases and elements may have used any of our builds. Put on one zero, their energies agreed within 0.13 meV per atom in nine of ten, but about one magnetic run in fifty ended in another state."}, "notes": ["The moments are spins alone, and a site's is that within a sphere whose radius is about 0.4 of its atom's shortest bond.", "In our tests on five chlorides and bromides, the gap in r²SCAN with a U was up to 1.5 eV too narrow. We have tested no fluoride, whose gap may be several eV too narrow."], "caution": "Some of these results are doubtful; see the notes after them.", "values": {"magnetic_order": "antiferromagnetic", "kind_of_order_is_decided_in_this_method": true, "net_moment_μB_per_formula_unit": 0.0, "site_moments_μB": {"Mn": [4.34, -4.34]}, "list_of_orders": [{"order": "the ground state's order (spins opposed in all of the Mn–Mn pairs at 4.46 Å and half at 8.49 Å)", "energy_meV_per_magnetic_atom": -12.0}, {"order": "spins opposed in half of the Mn–Mn pairs at 4.46 Å and half at 8.49 Å", "energy_meV_per_magnetic_atom": -6.1}, {"order": "spins opposed in none of the Mn–Mn pairs at 4.46 Å and all at 8.49 Å", "energy_meV_per_magnetic_atom": 0.0}, {"order": "parallel spins", "energy_meV_per_magnetic_atom": 0}]}, "structure": {"cell": {"a": 4.462, "c": 15.764}, "sites": [["Rb", "4e", 0, 0, 0.3728], ["Mn", "2a", 0, 0, 0], ["Cl", "4e", 0, 0, 0.1588], ["F", "4c", 0, 0.5, 0]], "relaxed_in": "r²SCAN+U (U = 1.7 eV on Mn)", "starting_structure": "a calculated one from the Alexandria database"}, "ground_state": {"method": "r²SCAN+U", "program": "dft", "energy_above_hull_meV_per_atom": 17}, "notes_on_the_results": {"notes": ["By their coarse meshes of k-points, the list's energies can be several meV off.", "Spins are opposed in all of the Mn–Mn pairs at 4.46 Å and in none at 6.31 Å. The spins form alternating (110) layers, 3.2 Å apart. The pairs that F bridges at over 140° are Mn–F–Mn at 4.46 Å (180°), all opposed.", "This is the lowest state found from four collinear starts. The list's distances and energies, per Mn, are from rougher runs with fewer k-points, on the structure relaxed from parallel spins. With the full k-points, and relaxed only where that promised a gain, this state lies 12.0 meV per Mn below parallel spins. Relaxing this order promised next to no gain, so its structure is the one to which the parallel start relaxed."]}}